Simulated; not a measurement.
{"formula": "ZrRhIn2", "space_group": "I4/mmm", "property": "optical response and colour of a metal", "method": {"name": "r²SCAN", "program": "dft", "known_error": "In our tests on 21 metals, its reflectance near 633 nm missed the measured one by 4 percentage points in the median, but by 19 to 28 in copper, TiN and AuAl₂, and in an earlier test by 38 in VN."}, "notes": ["The spectrum is that of independent particles, without local fields or spin–orbit coupling. The free electrons' damping isn't calculated, but taken as 0.1 eV. The transitions between bands are smeared by 0.1 eV, and their lifetimes, which would smooth peaks and dips, are left out.", "A reflectance is a flat surface's at normal incidence, and the colour is that of its mirror reflection in daylight. They and ε are means over polarisations. The film is free-standing and has that mean ε, and the sunlight is AM1.5G. The sphere is far smaller than the wavelength, and a value for a range is a mean over photon energy.", "The lowest plasmon is taken as the first energy at which ε₁ rises through zero with an ε₂ under 2, or under 5 if that zero is sharp. The strongest peak of energy loss can lie far higher. Over 8 eV ε₁ often grazes zero, so the plasmon can be many eV wide, and another zero could have counted. Its energy hasn't been tested against measurement."], "values": {"unscreened_plasma_energy_of_free_electrons_eV": 3.45, "polarisation_of_plasmon_and_onset": "none, as they are those of the mean ε", "lowest_plasmon_eV": 13.04, "interband_onset_eV": null, "reflectance_percent": {"450 nm": 56, "550 nm": 57, "633 nm": 59, "650 nm": 60}, "permittivity_at_633_nm": {"ε1": -1.9, "ε2": 27}, "interband_ε2": {"0.5 eV": 49, "0.75 eV": 36, "1 eV": 45, "1.25 eV": 39, "1.5 eV": 35, "2 eV": 25, "3 eV": 18, "5 eV": 9.2}, "plasmonic_quality_−ε1/ε2_at_633_nm": 0.07, "colour_CIELAB": {"L*": 80, "a*": 0, "b*": 1, "C*": 1}, "sunlight_absorbed_by_an_opaque_piece_percent": 40, "daylight_through_a_10_nm_film_percent": 18, "width_of_hyperbolic_range_eV": 0.0, "absorption_of_a_small_sphere_in_water_um2_per_um3": {"400 to 700 nm": 12, "700 to 1350 nm": 3.8}, "mean_interband_ε2_from_800_to_2500_nm": 40}, "structure": {"cell": {"a": 4.383, "c": 16.345}, "sites": [["Zr", "4e", 0, 0, 0.1367], ["Rh", "4d", 0, 0.5, 0.25], ["In", "4c", 0, 0.5, 0], ["In", "4e", 0, 0, 0.3521]], "relaxed_in": "r²SCAN", "starting_structure": "a calculated one from the Alexandria database"}, "ground_state": {"method": "r²SCAN", "program": "dft", "energy_above_hull_meV_per_atom": 52, "magnetic_order": "none"}, "notes_on_the_results": {"notes": ["The free electrons' plasma energy is 3.45 eV (3.4 across c and 3.5 along c). The mean ε₁ first rises through zero at 0.64 eV, but with an ε₂ of 43 that is too damped to count as a plasmon. The lowest zero that is sharp, or has little loss, is the plasmon at 13.04 eV.", "The mean ε₂ of the transitions between bands is already over 1 at 0.3 eV, the lowest energy that is looked at, so no onset is given. A clear window, in which it stays under 1 just above the plasmon, is looked for only where the plasmon lies under 5 eV.", "At 633 nm, by axis, ε is −2.9 + 28i across c and 0.21 + 25i along c. Depending on the polarisation, it reflects 61% across c and 57% along c, a contrast of 3 points by the unrounded values.", "The absorption of a small sphere of it in water has no strong, clear peak between 0.5 and 5 eV, but rises to 57 μm² per μm³ by 5 eV. The sphere's plasmon needs ε₁ near −3.5 and a small ε₂.", "From 1.71 eV to 2.35 eV, ε₁ is negative for one polarisation and positive for another, and that is the widest of several such stretches. But to count as hyperbolic it has to be larger in size than ε₂ in both, and no such range is 0.05 eV wide. Within that stretch it comes nearest at 2.05 eV, where ε is −2.5 + 25i across c and 2.2 + 23i along c."]}, "run_times": {"this_property": ["r²SCAN single point with independent-particle optics (8 atoms, 400 k-points, 200-point k-mesh for the optics, 122 bands, k·p interpolation between the k-points): 57 s on 4 vCPUs (AMD EPYC)."]}}